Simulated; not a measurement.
{"formula": "CsFe2PdBr8", "space_group": "P1", "property": "a calculation that gave no result", "of": {"calculation": "a fit to the energies of spin orders", "settings": {"transition": "Curie"}}, "method": {"name": "a fit to the energies of spin orders, for the crystal as relaxed in r²SCAN+U+rVV10 (U = 2.5 eV on Fe)", "program": "The DFT code for the ground state"}, "notes": ["The remaining notes are on the crystal's structure and ground state.", "r²SCAN+U+rVV10 can choose the wrong magnetic order, or give one to a crystal that really has none.", "With a U, an order of the d orbitals can distort a crystal far more than it really does."], "caution": "Some of these results are doubtful; see the notes after them.", "structure": {"cell": {"a": 6.531, "b": 6.535, "c": 9.81, "alpha": 81.12, "beta": 80.89, "gamma": 68.87}, "sites": [["Cs", "1a", 0, 0, 0], ["Fe", "1a", 0.3771, 0.3779, 0.2901], ["Fe", "1a", 0.6017, 0.6012, 0.6913], ["Pd", "1a", 0.9981, 0.9971, 0.4917], ["Br", "1a", 0.2123, 0.709, 0.6905], ["Br", "1a", 0.2338, 0.2332, 0.5135], ["Br", "1a", 0.2854, 0.7847, 0.2994], ["Br", "1a", 0.3235, 0.3328, 0.0619], ["Br", "1a", 0.6762, 0.678, 0.8995], ["Br", "1a", 0.7092, 0.2118, 0.6913], ["Br", "1a", 0.7564, 0.7547, 0.4862], ["Br", "1a", 0.7835, 0.2836, 0.3009]], "relaxed_in": "r²SCAN+U+rVV10 (U = 2.5 eV on Fe)", "starting_structure": "a calculated one from the Alexandria database"}, "ground_state": {"method": "r²SCAN+U+rVV10", "program": "dft", "energy_above_hull_meV_per_atom": 98, "magnetic_order": "ferrimagnetic"}, "notes_on_the_results": {"notes": ["Those differ slightly, which adds to the error of any difference between the runs, and can by itself fail a check.", "The calculation in r²SCAN+U+rVV10 (U = 2.5 eV on Fe) gave no ordering temperature. The couplings were to be fitted to the energies of collinear orders. 15 runs were made, in cells of up to 24 atoms, of which 4 are left out, for moments that changed their sizes or directions. The k-meshes have 36 to 60 points. That leaves too few to fix the couplings, so there are no values. Spins that turn over or change size with their order don't follow a Heisenberg model.", "The remaining notes are on the crystal's structure and ground state.", "The crystal's structure is within 0.1 Å of space group Cm.", "The crystal's relaxation began in space group C2/m with 12 atoms in the primitive cell, and didn't keep that symmetry.", "The crystal has moments on Pd, which has no U, and in our tests on such compounds the gap in r²SCAN+U+rVV10 was typically a third of HSE06's."]}, "run_times": {"this_calculation": ["r²SCAN+U+rVV10 single point, 11 runs (spin-polarised): from 12 s (12 atoms, 60 k-points) to 78 s (24 atoms, 36 k-points) on 16 vCPUs, summing to 7.1 min.", "r²SCAN+U+rVV10 single point, 4 runs (spin-polarised): from 51 s (12 atoms, 60 k-points) to 2.2 min (24 atoms, 36 k-points) on 16 vCPUs (AMD EPYC), summing to 7.1 min.", "Together these used 3.8 vCPU-hours."]}}